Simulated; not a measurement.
{"formula": "Ca2Pd6BiSb", "space_group": "C2/m", "property": "Mössbauer parameters", "of": {"nucleus": "121Sb"}, "method": {"name": "r²SCAN", "program": "dft", "known_error": "In our tests its isomer shifts missed 16 measured ones by 0.5 mm/s on average, and its quadrupole couplings missed 83 measured ones of various elements, three of them Sb's, by 10% in the median."}, "notes": ["The parameters are for atoms at rest. Velocities are for the γ ray of 37.13 keV. The coupling is eQVzz, for the ground level's tabulated quadrupole moment Q of −543 mb (Stone, IAEA, INDC(NDS)-0833, 2021).", "The isomer shift is against InSb, from the density at the nucleus by a straight line that is fitted to the measured shifts of 16 sites. In our tests that line put InSb itself at +0.47 mm/s, and not at zero. How well it ranks similar crystals hasn't been tested.", "Spin–orbit coupling is left out, which can move the gradients at and beside Bi and Sb. In our tests it moved some heavy elements' by next to nothing, and Bi's in Bi₂Se₃ by over half."], "values": {"sites": {"Sb": {"isomer_shift_mm_per_s": 1.69, "quadrupole_coupling_mm_per_s": -5.24, "Vzz_1e21_V_per_m2": 11.9, "asymmetry": 0.06, "Vzz_axis": "along c"}}}, "structure": {"cell": {"a": 12.007, "b": 5.533, "c": 7.934, "beta": 130.17}, "sites": [["Ca", "4i", 0.4954, 0, 0.2464], ["Pd", "4i", 0.1919, 0, 0.4442], ["Pd", "8j", 0.2439, 0.2487, 0.8051], ["Bi", "2a", 0, 0, 0], ["Sb", "2c", 0, 0, 0.5]], "relaxed_in": "r²SCAN", "starting_structure": "a calculated one from the Alexandria database"}, "ground_state": {"method": "r²SCAN", "program": "dft", "energy_above_hull_meV_per_atom": 88, "magnetic_order": "none"}, "notes_on_the_results": {"notes": ["By Löwdin's projections, Sb's valence shell holds 1.53 s and 3.52 p electrons, of which the p orbital along the axis of Vzz holds 1.09 electrons, and the two across it 1.22 each on average. These counts move charge from anions to cations, so they compare only between sites with like neighbours, and to about 0.03 electron. In our tests an imbalance of under 0.2 electron followed the gradient poorly. In a few test crystals an s electron was worth about −19 mm/s of shift, and a p electron +1."]}, "run_times": {"this_property": ["r²SCAN single point with electric field gradients, 2 runs (10 atoms): 17 s (1,008 k-points) and 27 s (2,025 k-points) on 16 vCPUs (AMD EPYC).", "r²SCAN single point (10 atoms, 480 k-points): 11 s on 16 vCPUs (AMD EPYC).", "Together these used 15 vCPU-minutes."]}}